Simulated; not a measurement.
{"material": "amorphous SiO₂/largely crystalline HfO₂ with an oxide layer of 75% Ge and 25% Al", "family": "dipole layers between amorphous silica and largely crystalline hafnia", "design": {"dopant": "Ge", "codopant": "Al", "share": 25}, "added_cations_1e14_per_cm2": {"Al": 1.81, "Ge": 5.44}, "method": "Learned potentials made this structure. NEP89 quenched the two films, and PET-MAD relaxed them, and then, with every mass set to 25 u, melted the middle of the stack at 5000 K, held it at 3200 K for 4.5 ps, cooled it to 1400 K in 9 ps and then to 100 K, and relaxed it. r²SCAN at 500 eV (PAW, Γ point, dipole correction) then relaxed it for up to 12 steps, towards 0.12 eV/Å. Atoms tagged 0 stayed where the potentials put them, and those tagged 2 moved as one body. The undoped stacks' and crystalline oxides' values were calculated beforehand in the DFT code, with the same PAW files. A threshold shift is the vacuum step of a blank, which is the same stack with a layer of HfO₂, less this stack's.", "check_against_measurements": "This method missed its check: for six elements, differences between mean shifts were 0.32 V off, where 0.25 was allowed and predicting no change gives 0.44. That supports a large change's direction, and not its size. The other quantities are unchecked. Measured with Al alone, in other stacks: +40 mV for each 10¹⁴/cm² (Suarez-Segovia et al., IEEE Electron Device Letters), and +0.12 V for 0.56 nm of its oxide (Zheng et al., IEEE Transactions on Electron Devices, 2022). No measured shift was compared for Ge.", "limits": "There is no silicon channel, gate metal or fixed charge, and the layer was put at the interface by hand. The potentials have no explicit long-range electrostatics. PET-MAD's energies favour large dipoles more than r²SCAN's do, so it probably exaggerates differences between layers. The slab's free faces can set its gap. The melt's height is fixed by an assumed volume for each oxide, which the added thickness mostly repeats.", "note": "This is one small glass. Its step scatters from glass to glass by 0.6 to 1.2 V, depending on the layer, so only the mean of many is a prediction. A state's shares are as the DFT code divides it among the atoms, and another division would give other shares.", "zero_of_the_shifts": "The blank only adds HfO₂ to HfO₂, which should shift nothing, yet its vacuum step lies 0.26 ± 0.05 V from that of the stack with no layer, for an unknown cause. So the zero of these shifts is unsure by about that much, and those from the blank were mostly more negative than the measured ones.", "threshold_shift_of_all_cells_V": {"mean": 0.017, "standard_error": 0.077, "cells": 126, "mean_from_the_stack_with_no_layer": 0.277}, "r2SCAN": {"vacuum_step_hafnia_less_silica_eV": -1.596, "slab_gap_eV": 3.537, "highest_filled_state_shares": {"O": 0.94, "Si": 0.0, "Hf": 0.05, "Al": 0.0, "Ge": 0.0}, "lowest_empty_state_shares": {"O": 0.49, "Si": 0.02, "Hf": 0.26, "Al": 0.01, "Ge": 0.22}, "threshold_shift_V": 0.178, "largest_force_left_eV_per_angstrom": 0.082, "dopants": {"Al": {"effective_coordination_number": 4.29, "oxygen_bond_angstrom": 1.776, "share_of_its_oxygens_on_Si": 0.67, "share_of_its_oxygens_on_Hf": 0.22}, "Ge": {"effective_coordination_number": 4.4, "oxygen_bond_angstrom": 1.789, "share_of_its_oxygens_on_Si": 0.46, "share_of_its_oxygens_on_Hf": 0.54}}, "Si_O_Si_bridges": 39, "oxygens_on_one_Si": 18, "O_O_bonds": 0}, "structure_from_the_learned_potentials": {"cell_angstrom": [10.5, 10.5, 29.0], "elements": "O O O O O O Si O O O O O Si Si O O Si O O Si O O Si Si O O O Si O Si Si O O O O O Si O O O Si O O Si Si Si O Si Si Si Si Si O O Si Si O O O O O Si O O Si O O O O O O O Hf O Hf Hf O Hf Hf Hf O Hf O O O O O O O Hf Hf O Hf Hf O O O O Hf O O O Hf O O O O Hf O O O O O Hf O O O Hf Hf Hf O Hf O O O Hf Hf O O O O O O O O O O Hf Hf O O O Hf O O O O Al Ge Ge Ge O Al O Ge Ge O Ge O O O O O O O O O", "tags": "11011101000011110100001111110101011001101010001011111001111110011000000121112121222212212121211121221121211211122111211112222122112212222121112211111111111111111111111", "positions_angstrom": [[4.935, 2.493, 9.414], [2.42, 3.418, 11.943], [5.738, 10.232, 6.288], [0.461, 5.066, 13.619], [1.066, 9.566, 14.104], [5.749, 9.293, 11.984], [6.43, 6.566, 7.516], [4.453, 7.283, 16.468], [1.25, 0.537, 7.401], [0.655, 1.933, 5.281], [3.642, 8.702, 6.726], [6.142, 5.999, 9.038], [6.717, 2.336, 12.775], [4.81, 6.295, 9.904], [10.041, 1.364, 9.098], [5.017, 3.829, 16.109], [0.728, 7.141, 7.917], [2.271, 1.915, 9.406], [9.621, 7.134, 5.371], [8.644, 1.46, 8.255], [10.139, 5.967, 7.675], [3.02, 0.403, 5.608], [1.304, 4.785, 14.94], [10.46, 9.483, 12.886], [4.5, 7.644, 13.597], [7.127, 7.359, 13.095], [10.095, 5.861, 11.273], [3.158, 4.881, 11.764], [0.461, 9.756, 5.175], [7.944, 9.189, 14.826], [0.999, 1.764, 8.438], [3.959, 4.969, 10.347], [2.16, 6.698, 7.265], [0.961, 7.3, 9.53], [6.638, 3.184, 11.383], [4.944, 6.432, 6.802], [1.363, 0.512, 5.785], [7.648, 2.537, 8.984], [8.96, 9.34, 13.572], [7.773, 0.113, 8.029], [3.784, 1.327, 9.432], [8.379, 9.39, 5.859], [8.396, 5.016, 13.176], [7.14, 9.61, 6.916], [4.124, 10.233, 6.666], [3.674, 7.267, 7.437], [6.326, 3.22, 14.119], [10.28, 2.947, 6.266], [0.803, 6.913, 11.105], [5.726, 7.781, 12.509], [2.281, 10.452, 14.715], [6.444, 2.31, 10.009], [9.727, 5.721, 17.934], [0.056, 8.493, 7.322], [9.87, 8.713, 5.869], [5.382, 0.244, 11.524], [1.754, 0.862, 15.937], [0.424, 8.229, 11.97], [1.338, 9.381, 19.836], [8.729, 2.65, 15.89], [10.429, 0.34, 12.037], [9.252, 5.818, 6.318], [8.962, 2.128, 6.804], [5.275, 6.91, 11.271], [9.79, 4.782, 12.448], [9.746, 4.379, 5.675], [3.961, 7.389, 9.032], [6.796, 8.162, 7.579], [7.65, 5.815, 6.724], [4.055, 0.388, 8.159], [0.745, 3.134, 7.581], [2.85, 0.99, 13.556], [5.189, 6.75, 22.294], [0.456, 3.997, 16.082], [6.686, 2.429, 16.171], [7.13, 3.029, 19.636], [5.188, 2.866, 23.768], [6.91, 7.894, 19.68], [3.438, 4.162, 23.398], [0.144, 1.908, 16.23], [1.689, 2.866, 23.77], [6.94, 9.413, 23.395], [10.439, 0.383, 22.009], [6.938, 2.912, 21.813], [4.277, 4.925, 12.999], [5.191, 8.118, 23.765], [5.188, 0.058, 23.82], [10.241, 0.552, 17.757], [3.437, 2.911, 21.813], [3.102, 8.205, 19.682], [3.439, 9.412, 23.395], [8.961, 1.733, 20.183], [6.936, 4.162, 23.398], [10.414, 7.83, 19.532], [8.623, 5.448, 15.781], [3.522, 2.135, 18.261], [3.439, 0.384, 22.006], [7.019, 6.762, 17.873], [8.687, 6.748, 22.296], [10.442, 8.162, 21.809], [3.908, 9.693, 18.788], [8.537, 4.333, 20.042], [10.439, 9.41, 23.396], [1.516, 1.822, 20.21], [3.44, 5.634, 22.008], [3.58, 5.385, 17.916], [6.594, 9.536, 18.665], [1.688, 6.748, 22.293], [1.716, 4.356, 19.692], [7.296, 3.991, 17.542], [7.182, 1.545, 18.119], [8.689, 8.117, 23.766], [8.688, 0.059, 23.825], [8.332, 10.277, 17.924], [2.531, 3.723, 14.64], [8.348, 10.322, 15.926], [10.44, 2.91, 21.816], [10.387, 3.668, 19.914], [0.163, 0.466, 19.713], [3.437, 3.431, 19.654], [10.057, 3.012, 18.036], [5.19, 1.499, 22.295], [3.44, 8.161, 21.811], [1.688, 5.308, 23.821], [5.188, 5.308, 23.822], [5.581, 5.322, 17.473], [1.689, 1.498, 22.297], [8.69, 2.867, 23.77], [9.152, 9.571, 19.752], [1.972, 7.735, 17.94], [8.685, 5.308, 23.824], [6.937, 5.634, 22.008], [1.581, 6.883, 20.266], [6.942, 8.163, 21.81], [1.688, 8.116, 23.764], [6.941, 0.386, 22.007], [1.69, 0.057, 23.823], [4.965, 0.748, 18.356], [10.438, 4.162, 23.399], [5.421, 1.012, 16.416], [5.36, 1.74, 20.15], [5.41, 4.246, 19.241], [8.691, 1.499, 22.298], [10.436, 5.634, 22.01], [6.529, 0.745, 10.478], [5.074, 7.209, 20.046], [9.308, 8.292, 17.726], [9.736, 1.815, 12.615], [4.759, 8.442, 15.105], [2.807, 6.632, 16.946], [9.198, 4.21, 16.948], [9.95, 3.321, 11.813], [7.734, 6.194, 14.265], [3.953, 0.425, 10.774], [5.138, 4.531, 14.44], [2.052, 2.522, 13.413], [8.268, 7.665, 15.376], [8.641, 6.844, 16.988], [2.162, 6.171, 11.702], [0.387, 2.14, 14.015], [8.095, 1.648, 13.135], [6.143, 5.803, 15.09], [3.457, 9.543, 15.329], [1.944, 6.155, 15.518], [6.298, 9.267, 14.916], [5.488, 1.271, 12.775], [8.676, 7.013, 20.207]]}, "structure_after_r2SCAN": {"cell_angstrom": [10.5, 10.5, 29.0], "elements": "O O O O O O Si O O O O O Si Si O O Si O O Si O O Si Si O O O Si O Si Si O O O O O Si O O O Si O O Si Si Si O Si Si Si Si Si O O Si Si O O O O O Si O O Si O O O O O O O Hf O Hf Hf O Hf Hf Hf O Hf O O O O O O O Hf Hf O Hf Hf O O O O Hf O O O Hf O O O O Hf O O O O O Hf O O O Hf Hf Hf O Hf O O O Hf Hf O O O O O O O O O O Hf Hf O O O Hf O O O O Al Ge Ge Ge O Al O Ge Ge O Ge O O O O O O O O O", "tags": "11011101000011110100001111110101011001101010001011111001111110011000000121112121222212212121211121221121211211122111211112222122112212222121112211111111111111111111111", "positions_angstrom": [[4.947, 2.546, 9.362], [2.382, 3.615, 12.039], [5.738, 10.232, 6.288], [0.479, 5.336, 13.689], [1.053, 9.761, 14.129], [5.711, 9.409, 11.96], [6.43, 6.566, 7.516], [4.498, 7.545, 16.447], [1.25, 0.537, 7.401], [0.655, 1.933, 5.281], [3.642, 8.702, 6.726], [6.142, 5.999, 9.038], [6.677, 2.499, 12.781], [4.837, 6.344, 9.93], [10.042, 1.363, 9.098], [5.008, 4.137, 16.138], [0.728, 7.141, 7.917], [2.28, 1.955, 9.382], [9.621, 7.134, 5.371], [8.644, 1.46, 8.255], [10.139, 5.967, 7.675], [3.02, 0.403, 5.608], [1.311, 5.102, 15.027], [10.456, 9.698, 12.906], [4.507, 7.811, 13.605], [7.141, 7.562, 13.125], [10.062, 6.093, 11.369], [3.128, 5.064, 11.819], [0.461, 9.756, 5.175], [7.884, 9.509, 14.83], [0.999, 1.764, 8.438], [3.964, 5.054, 10.423], [2.16, 6.698, 7.265], [0.94, 7.368, 9.526], [6.62, 3.295, 11.356], [4.944, 6.432, 6.802], [1.363, 0.512, 5.785], [7.67, 2.568, 8.973], [8.962, 9.55, 13.618], [7.773, 0.113, 8.029], [3.795, 1.378, 9.399], [8.379, 9.39, 5.859], [8.41, 5.243, 13.315], [7.14, 9.61, 6.916], [4.124, 10.233, 6.666], [3.674, 7.267, 7.437], [6.265, 3.422, 14.098], [10.28, 2.947, 6.266], [0.788, 7.104, 11.124], [5.734, 7.913, 12.507], [2.216, 10.673, 14.795], [6.45, 2.395, 9.989], [9.671, 6.093, 18.06], [0.056, 8.493, 7.322], [9.87, 8.713, 5.869], [5.372, 0.37, 11.533], [1.64, 1.037, 16.033], [0.434, 8.466, 11.951], [1.107, 10.035, 19.822], [8.743, 2.998, 16.003], [10.415, 0.587, 12.114], [9.252, 5.818, 6.318], [8.962, 2.128, 6.804], [5.337, 6.997, 11.276], [9.784, 5.017, 12.549], [9.746, 4.379, 5.675], [3.961, 7.389, 9.032], [6.796, 8.162, 7.579], [7.65, 5.815, 6.724], [4.055, 0.388, 8.159], [0.745, 3.134, 7.581], [2.805, 1.245, 13.682], [4.977, 7.423, 22.382], [0.447, 4.37, 16.193], [6.676, 2.762, 16.207], [7.066, 3.582, 19.723], [4.976, 3.539, 23.855], [6.676, 8.371, 19.736], [3.226, 4.835, 23.485], [0.161, 2.287, 16.329], [1.477, 3.54, 23.858], [6.728, 10.086, 23.483], [10.227, 1.056, 22.097], [6.726, 3.585, 21.901], [4.216, 5.152, 13.075], [4.979, 8.791, 23.853], [4.976, 0.731, 23.907], [10.022, 1.002, 17.782], [3.225, 3.584, 21.9], [2.898, 8.838, 19.754], [3.227, 10.086, 23.483], [8.717, 2.311, 20.309], [6.724, 4.835, 23.485], [10.181, 8.503, 19.699], [8.692, 5.858, 15.87], [3.391, 2.74, 18.282], [3.227, 1.057, 22.093], [6.955, 7.178, 17.951], [8.475, 7.421, 22.383], [10.23, 8.836, 21.897], [3.746, 10.377, 19.017], [8.432, 4.894, 20.108], [10.227, 10.083, 23.484], [1.234, 2.483, 20.29], [3.228, 6.308, 22.096], [3.561, 5.695, 17.911], [6.406, 9.946, 18.648], [1.476, 7.421, 22.381], [1.688, 5.011, 19.784], [7.282, 4.401, 17.556], [7.062, 1.995, 18.214], [8.477, 8.79, 23.854], [8.476, 0.732, 23.912], [8.134, 10.697, 17.907], [2.483, 3.971, 14.76], [8.192, 10.7, 15.903], [10.228, 3.583, 21.903], [10.361, 4.33, 19.98], [-0.105, 1.134, 19.751], [3.416, 4.082, 19.642], [10.06, 3.441, 18.197], [4.978, 2.172, 22.382], [3.228, 8.834, 21.898], [1.476, 5.981, 23.908], [4.976, 5.981, 23.91], [5.58, 5.717, 17.429], [1.477, 2.171, 22.385], [8.478, 3.541, 23.858], [8.914, 10.192, 19.8], [2.14, 8.204, 17.951], [8.473, 5.981, 23.911], [6.725, 6.307, 22.095], [1.345, 7.552, 20.34], [6.73, 8.836, 21.898], [1.476, 8.79, 23.852], [6.729, 1.059, 22.095], [1.478, 0.731, 23.91], [4.816, 1.346, 18.439], [10.226, 4.835, 23.487], [5.363, 1.397, 16.494], [5.158, 2.402, 20.214], [5.404, 4.843, 19.282], [8.479, 2.173, 22.386], [10.224, 6.308, 22.097], [6.536, 0.848, 10.503], [4.83, 7.795, 20.141], [9.211, 8.734, 17.815], [9.712, 2.049, 12.712], [4.746, 8.705, 15.064], [2.829, 6.996, 16.994], [9.182, 4.584, 17.043], [9.93, 3.555, 11.919], [7.772, 6.481, 14.353], [3.95, 0.536, 10.779], [5.158, 4.778, 14.457], [2.012, 2.775, 13.532], [8.146, 8.024, 15.488], [8.6, 7.235, 17.111], [2.153, 6.363, 11.713], [0.341, 2.404, 14.126], [8.061, 1.855, 13.201], [6.19, 6.026, 15.117], [3.412, 9.748, 15.356], [1.955, 6.484, 15.578], [6.233, 9.589, 14.817], [5.478, 1.402, 12.782], [8.468, 7.606, 20.311]]}, "run_times": ["melt and quench of 2 cells with the learned potential PET-MAD, 64 runs (167 atoms): 1,915 to 5,042 s each on 4 vCPUs (AMD EPYC, Intel Xeon).", "r²SCAN relaxation, 128 runs (167 atoms): 102 to 1,306 s each on 16 vCPUs (AMD EPYC, Intel Xeon).", "HSE06 single point, 4 runs (167 atoms): 376 to 426 s each on 16 vCPUs (AMD EPYC)."]}